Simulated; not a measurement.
{"formula": "Y2Fe3B6", "space_group": "Cmmm", "property": "Bader charges", "method": {"name": "r²SCAN, with Bader's analysis of the density", "program": "our DFT code", "known_error": "In our tests on over 100 crystals, our DFT code's and VASP's mean charges of an element differed by 0.01 e in the median, and by about 0.3 e at most, in perchlorates, where our DFT code's match a calculation with all the electrons."}, "notes": ["Sites are numbered by element in the order of the structure's list, and are given only where an element's atoms differ by 0.05 e or more.", "A Bader charge is not an oxidation state: in a salt it's usually smaller, and in an alloy it also counts how the atoms share the space.", "Our own script averages the atoms' charges, and gives any maximum of the density on a bond between two like atoms of a non-metal or metalloid to those atoms.", "Electrons between the atoms, as in an electride, count as an atom's unless the density has a maximum there.", "The remaining notes are on the crystal's structure and ground state.", "r²SCAN puts the magnetic metals Cr, Fe and Co too low in energy beside many of their compounds, so one that has been made can seem unstable, most of all where that element is among its competing phases.", "r²SCAN can give a metal moments that are too large, or that the real one lacks, and can choose the wrong order."], "structure": {"cell": {"a": 7.62, "b": 8.949, "c": 3.481}, "sites": [["Y", "4i", 0, 0.2151, 0], ["Fe", "2c", 0.5, 0, 0.5], ["Fe", "4g", 0.292, 0, 0], ["B", "4h", 0.1195, 0, 0.5], ["B", "8q", 0.2345, 0.3469, 0.5]], "relaxed_in": "r²SCAN", "starting_structure": "a calculated one from the Alexandria database"}, "values": {"mean_charges_e": {"Y": 1.78, "Fe": 0.15, "B": -0.67}, "charges_of_unlike_sites_e": {"Fe1": 0.12, "Fe2": 0.17, "B1": -0.56, "B2": -0.72}, "mean_basin_volumes_Å3": {"Y": 12.9, "Fe": 11.3, "B": 9.8}}, "ground_state": {"method": "r²SCAN", "program": "our DFT code", "energy_above_hull_meV_per_atom": 29, "magnetic_order": "antiferromagnetic"}, "run_times": {"this_property": ["Our DFT code, r²SCAN single point with Bader charges (22 atoms, 378 k-points, spin-polarised): 51 s on 16 vCPUs (AMD EPYC)."]}}